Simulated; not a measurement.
{"formula": "LiPuZrS4", "space_group": "Imma", "property": "orbital make-up of the electronic states", "method": {"name": "r²SCAN, with Löwdin's projections of the states", "program": "our DFT code", "known_error": "In our tests on 61 crystals, our DFT code and VASP agreed within 0.05 eV on a centre and 1 point on a share nine times in ten, but another choice of orbitals often changes a share by 10 to 60% of itself, and typically moves a centre by 0.1 eV, or by 0.3 for an early metal's d and 0.7 for a metal's p."}, "notes": ["Our DFT code projects the states on free atoms' orbitals, made orthogonal by Löwdin's method, and our own script averages over energy, so counts and shares are approximate.", "A shell's centre is the mean energy of the middle 80% of its filled states, over all its element's atoms, and its marks are the means around their 10% and 90% points. Its count includes its share of the bonds, so a formally empty shell has one too.", "Energies are from the Fermi level, and states are counted down to −12 eV, or −17 for Pu 6d, Zr 4d and S 3p. A shell may have gaps between its marks, so its centre is a mean and needn't be a level. Weight in a distant band can pull a mark far out, and the centre too.", "In reality the 5f states of Pu are much changed by spin–orbit coupling and by correlation, which are left out, so their figures are only a rough guide.", "Densities of states are of both spins, and are converged to about 5%, except beside narrow peaks and in dips. Those at the Fermi level are averaged over about 0.1 eV, so beside a steep edge they take in its tail.", "The rest of the states lies in shells that aren't named, such as most elements' outer s, or in no orbital, as between the atoms. Most metals' empty p shells aren't projected on, so their neighbours' counts and shares take in part of that weight.", "The d shell of Pu is wide enough to take in part of the neighbours' states, so its weight in the filled states and at the Fermi level can be too high.", "The remaining notes are on the crystal's structure and ground state.", "A partly filled 5f shell has several states in r²SCAN, and a calculation can end in one that is up to 0.1 eV per atom above the lowest, with another gap and another ranking of the magnetic orders.", "r²SCAN puts the filled 5f levels of plutonium too high and the empty ones too low, which can close a gap, and then makes its magnetic order unreliable.", "r²SCAN can give a metal moments that are too large, or that the real one lacks, and can choose the wrong order."], "caution": "Some of these results are doubtful; see the notes after them.", "structure": {"cell": {"a": 7.526, "b": 8.097, "c": 11.085}, "sites": [["Li", "4e", 0, 0.25, 0.623], ["Pu", "4a", 0, 0, 0], ["Zr", "4c", 0.25, 0.25, 0.25], ["S", "8h", 0, 0.0286, 0.2503], ["S", "8i", 0.2474, 0.25, 0.019]], "relaxed_in": "r²SCAN", "starting_structure": "a calculated one from the Alexandria database"}, "values": {"filled_shells": {"Pu 6d": {"electrons_per_atom": 2.0, "centre_eV": null, "lower_mark_eV": null, "upper_mark_eV": -2.7}, "Pu 5f": {"electrons_per_atom": 5.3, "centre_eV": -1.0, "lower_mark_eV": -2.5, "upper_mark_eV": -0.2}, "Zr 4d": {"electrons_per_atom": 2.5, "centre_eV": null, "lower_mark_eV": null, "upper_mark_eV": -2.5}, "S 3p": {"electrons_per_atom": 4.7, "centre_eV": -3.44, "lower_mark_eV": -4.7, "upper_mark_eV": -2.2}}, "states_at_the_fermi_level_per_eV_per_atom": 0.044, "mean_states_per_eV_per_atom_in_ranges_from_the_fermi_level": {"−1.5 to 0 eV": 0.48, "−0.3 to 0 eV": 0.48, "0 to 0.3 eV": 0.046, "0 to 1.5 eV": 0.55}, "shares_at_the_fermi_level_percent": {"Pu 5f": 88, "Zr 4d": 6, "S 3p": 3, "Pu 6d": 2, "the rest": 1}, "states_at_the_fermi_level_per_eV_per_atom_of_its_element": {"Pu 6d": 0.006, "Pu 5f": 0.27, "Zr 4d": 0.019, "S 3p": 0.003}}, "ground_state": {"method": "r²SCAN", "program": "our DFT code", "energy_above_hull_meV_per_atom": 33, "magnetic_order": "ferromagnetic", "kind_of_order_is_decided_in_this_method": false}, "notes_on_the_results": {"notes": ["Part of Pu 6d lies far down, among the s bands, which pull its lower mark down to −13.2 eV, and can pull its centre too, which comes out at −5.73 eV, so neither is given as a value.", "Part of Zr 4d lies far down, among the s bands, which pull its lower mark down to −10.5 eV, and can pull its centre too, which comes out at −4.42 eV, so neither is given as a value.", "Averaged over about 0.1 eV, the curve that gives the ranges' means has 0.123 at its own Fermi level, so the figures at the Fermi level depend much on how the states are smeared and sampled.", "Within 1.5 eV of the Fermi level the density of states, per eV and atom and averaged over about 0.1 eV, is highest (0.95) at −1.25 eV. It stays above half of that from −1.38 to −0.98 eV. Within 1.5 eV of the Fermi level it is lowest (0.027) at +0.10 eV.", "The remaining notes are on the crystal's structure and ground state.", "The ground state's moments on plutonium are the spins alone, without the orbital moments that spin–orbit coupling brings. The real moments on plutonium, and their order, may be quite different, or they may vanish.", "The magnetic order is undecided, since the lowest states are too close to rank with confidence.", "The ground state's bands, in r²SCAN, touch or overlap only slightly, and that functional can close a real gap.", "Spin–orbit coupling takes the ground state's density of states at the Fermi level from 0.04 to 0.33 per eV per atom."]}, "run_times": {"this_property": ["Our DFT code, r²SCAN single point with density of states (14 atoms, 6×6×6 k-mesh, 11×11×11 k-mesh for the density of states, spin-polarised): 3.3 min on 16 vCPUs (Intel Xeon)."]}}